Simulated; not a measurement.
{"fragment": "HCl", "formula": "HCl", "covered_by": "SiCl*, 6 in the cell, or 3.9 a nm²", "face": "NbSi₂(10-12)", "about": "Part of a network of reactions for the thermal atomic layer deposition of NbSi2 on itself. The slab was cut from the crystal at rev-vdW-DF2's lattice (a = 4.810, c = 6.607 Å), and is 7.6 Å thick, with its lowest 52% of atoms held and Si outermost. In rev-vdW-DF2 it had the lowest surface energy, by only 1 to 3%, of 24 endings of 6 low-index faces that aren't polar, each in its smallest cell, at chemical potentials midway between those of the film's equilibria with its two neighbouring solids. In rev-vdW-DF2's tests of this slab with Cl, CO and an adatom, a finer k-mesh than the energies' moved an energy of adsorption by up to 0.006 eV (0.5%), a wider cell (where the site was the same) by 0.01 eV (1.0%), and more held layers by 0.03 eV (2.5%), where the percentages are of those energies' mean size.", "method": "Plane-wave PAW DFT in our DFT code. rev-vdW-DF2 made the structures and vibrations, from starts that learned potentials proposed, and r²SCAN+rVV10, optB88-vdW and RPBE are single points on those structures. optB88-vdW is close kin to rev-vdW-DF2, so their agreement shows little. RPBE has no dispersion, so it binds large fragments too weakly, to the slab and to each other. A star marks what is adsorbed. Energies are electronic, with no zero-point energy unless they say so. PET-MAD ran with D3 dispersion. The slab is Nb27Si60, with its lowest 45 atoms held, in a cell of 1.53 nm² by 25 Å, with a dipole correction. Its k-mesh is 2×2 shifted for structures and 3×3 shifted for energies, which are extrapolated from a Gaussian smearing of 0.2 eV. Each energy had a search for lower electronic states. rev-vdW-DF2's also tested for a magnet, and the other methods have spin only where it found one. In a bond or a structure the slab's atoms are marked (s) and the layer's (l), and z is from the slab's highest atom under the layer alone. Atoms count as bonded within 1.22 times the sum of their covalent radii plus 0.1 Å, and hollows of different stacking aren't told apart. Wavenumbers are with the slab held still, so by the reduced mass the stretch of a bond to one of its atoms is too low, by up to about half where that atom is much the lighter. The layer is held still too, so the stretch of a heavy atom's bond to one of its light atoms can be several times too low. The layer's copies are spectators, and whatever the equation names is added to them. Every structure has that same count, which stay whole on the slab but are arranged anew, and its energy is taken against the layer alone, as its own search arranged it, which needn't be the lowest way. What is added can squeeze the spectators into the rest of a small cell, which can cost more than on a wide face at this coverage. Only a metal atom that is added, bare or in a complex, may bond to spectators, and not if one of its ligands is their like. Any other bond to one counts as another species, and so as another step. Whether such a layer would form, or last at a process's temperature, isn't tested here.", "the_layer_alone_in_rev-vdW-DF2": {"copies_by_their_bonds": {"Si to 2 Nb and 2 Si": 6}}, "known_errors": ["Against 9 binding energies of H, O and small molecules on Ru, Rh and Ir, derived from measurements, the mean absolute error was 0.33 eV (29% of the mean size) in rev-vdW-DF2, 0.49 (43%) in r²SCAN+rVV10, 0.33 (29%) in optB88-vdW and 0.29 (25%) in RPBE. In rev-vdW-DF2, all of them were too strong. RPBE's error is mostly that of NH₃ and two alkanes, which it binds too weakly or not at all. In rev-vdW-DF2, 7 differences between them of over 0.2 eV (0.61 on average) were 25% off, and 100% had the right sign. So rev-vdW-DF2 missed our pass mark (0.2 eV and 25%, with differences under 50% off and 85% right in sign). Trends between faces are barely tested. No measured case had a halogen, a precursor or a large ligand, or was on Mo or a compound.", "That check is of clean faces. Among spectators only two values were checked, water's binding among O on Ru and CO's barrier to burning among O on Rh (with 0.44 of a layer, against the measured 0.5), and the mean absolute error was 0.18 eV (20% of the mean size) in rev-vdW-DF2, 0.33 (37%) in r²SCAN+rVV10, 0.18 (21%) in optB88-vdW and 0.27 (30%) in RPBE. These are too few for a pass.", "A lower arrangement may exist. A fragment that is no step's reactant has seldom had such a start.", "Of 161 random states and tops on covered faces, a search twice as long from another seed found one lower by over 0.1 eV for 29 (18%), by 1.12 eV at most, and only a higher one for 25. It found one for 1 of the 2 that had none.", "In 14 random cases with no spin in the narrower cells, VASP's r²SCAN+rVV10 gave the saddles' heights over their two ends within 0.008 eV of this program's on average (1.0% of their mean size), and 0.04 eV at worst."], "search": "The learned potential PET-MAD relaxed 62 starts, and then 32 changes to the lowest. Some were set aside, as it broke up (4 starts); a spectator broke up (3 starts). Another learned potential relaxed the lowest again. DFT relaxed 5 of the proposed structures.", "reaction": "HCl(g) → HCl*", "its_energy_eV": {"covered": {"rev-vdW-DF2": -0.29, "r²SCAN+rVV10": -0.29, "optB88-vdW": -0.34, "RPBE": 0.07, "range": "0.41 eV, 166% of their mean size (0.05 eV without RPBE)", "signs": "differ, but only by RPBE's"}, "clean": {"rev-vdW-DF2": -0.23, "r²SCAN+rVV10": -0.23, "optB88-vdW": -0.27, "RPBE": 0.02}}, "rise_from_the_clean_face_eV": {"rev-vdW-DF2": -0.05, "r²SCAN+rVV10": -0.07, "optB88-vdW": -0.07, "RPBE": 0.05, "range": "0.12 eV, of values near zero (0.02 eV without RPBE)", "signs": "differ, but only by RPBE's"}, "in_rev-vdW-DF2": {"bonded": "it lies clear of the slab", "bonded_on_the_clean_face": "no bond to the slab", "bonds_to_the_slab_Å": "none, and the nearest contact is 3.52 Å", "own_bonds_Å": {"Cl1–H2": 1.3}, "bader_charge_e": -0.02, "bader_charges_e": {"Cl1": -0.32, "H2": 0.29}, "work_function_eV": {"the_layer_alone": 5.31, "with_it": 5.3}, "wavenumbers_cm-1": "30 50 55 248 323 2704", "to_the_nearest_spectators_Å": ["H2–Cl(l) 2.47", "Cl1–Cl(l) 4.06", "Cl1–Cl(l) 4.39"], "structure_Å": "Cl1 0.00 0.00 2.97; H2 -0.21 1.26 3.24; Cl(l) -0.82 3.64 2.96; Cl(l) -4.06 0.12 2.94; Cl(l) 2.13 -3.80 2.48"}, "run_times": ["a search for a fragment's layers with the learned potential PET-MAD (127 atoms): 4,505 s on 16 vCPUs (AMD EPYC).", "anneals by molecular dynamics, and relaxations with a learned potential, and not DFT (99 atoms): 63 s on one shared H100.", "relaxations with a learned potential, and not DFT, 2 runs (99 to 101 atoms): 1 to 2 s each on one shared H100.", "rev-vdW-DF2 relaxation of a slab in our DFT code, 7 runs (99 to 101 atoms): 66 to 200 s each on 16 vCPUs (AMD EPYC, Intel Xeon).", "rev-vdW-DF2 single point on a slab in our DFT code, with a search for lower electronic states, 3 runs (99 to 101 atoms): 71 to 324 s each on 16 vCPUs (AMD EPYC, Intel Xeon).", "a search for a fragment's poses with the learned potential PET-MAD (89 atoms): 146 s on 16 vCPUs (AMD EPYC).", "a search for a fragment's poses among spectators with the learned potential PET-MAD (101 atoms): 331 s on 16 vCPUs (AMD EPYC).", "r²SCAN+rVV10 single point on a slab in our DFT code, with a search for lower electronic states, 2 runs (99 to 101 atoms): 127 to 163 s each on 16 vCPUs (AMD EPYC).", "optB88-vdW single point on a slab in our DFT code, with a search for lower electronic states, 2 runs (99 to 101 atoms): 38 to 68 s each on 16 vCPUs (AMD EPYC).", "RPBE single point on a slab in our DFT code, with a search for lower electronic states, 2 runs (99 to 101 atoms): 49 to 79 s each on 16 vCPUs (AMD EPYC, Intel Xeon).", "rev-vdW-DF2 force constants of an adsorbate by finite differences in our DFT code (101 atoms): 255 s on 16 vCPUs (AMD EPYC)."]}